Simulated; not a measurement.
{"formula": "Sr2PdAgAl4", "space_group": "Amm2", "property": "optical response and colour of a metal", "method": {"name": "r²SCAN", "program": "dft", "known_error": "In our tests on 21 metals, its reflectance near 633 nm missed the measured one by 4 percentage points in the median, but by 19 to 28 in copper, TiN and AuAl₂, and in an earlier test by 38 in VN."}, "notes": ["The spectrum is that of independent particles, without local fields or spin–orbit coupling. The free electrons' damping isn't calculated, but taken as 0.1 eV. The transitions between bands are smeared by 0.1 eV, and their lifetimes, which would smooth peaks and dips, are left out.", "A reflectance is a flat surface's at normal incidence, and the colour is that of its mirror reflection in daylight. They and ε are means over polarisations. The film is free-standing and has that mean ε, and the sunlight is AM1.5G. The sphere is far smaller than the wavelength, and a value for a range is a mean over photon energy. The dip is the lowest clear local minimum from 390 to 750 nm, and its place is only rough.", "The lowest plasmon is taken as the first energy at which ε₁ rises through zero with an ε₂ under 2, or under 5 if that zero is sharp. The strongest peak of energy loss can lie far higher. Over 8 eV ε₁ often grazes zero, so the plasmon can be many eV wide, and another zero could have counted. Its energy hasn't been tested against measurement."], "values": {"unscreened_plasma_energy_of_free_electrons_eV": 4.4, "least_unscreened_plasma_energy_over_polarisations_eV": 3.72, "polarisation_of_plasmon_and_onset": "along b", "lowest_plasmon_eV": 12.24, "interband_onset_eV": null, "reflectance_percent": {"450 nm": 48, "550 nm": 43, "633 nm": 48, "650 nm": 50}, "permittivity_at_633_nm": {"ε1": -2.5, "ε2": 10}, "dip_in_reflectance": {"wavelength_nm": 550, "reflectance_percent": 43}, "interband_ε2": {"0.5 eV": 53, "0.75 eV": 48, "1 eV": 24, "1.25 eV": 16, "1.5 eV": 15, "2 eV": 9.9, "3 eV": 11, "5 eV": 4.1}, "plasmonic_quality_−ε1/ε2_at_633_nm": 0.24, "colour_CIELAB": {"L*": 73, "a*": 3, "b*": -3, "C*": 4}, "sunlight_absorbed_by_an_opaque_piece_percent": 41, "daylight_through_a_10_nm_film_percent": 38, "width_of_hyperbolic_range_eV": 0.0, "absorption_of_a_small_sphere_in_water_um2_per_um3": {"400 to 700 nm": 22, "700 to 1350 nm": 7.5}, "mean_interband_ε2_from_800_to_2500_nm": 29}, "structure": {"cell": {"a": 7.453, "b": 4.291, "c": 11.562}, "sites": [["Sr", "2a", 0, 0, 0], ["Sr", "2b", 0.5, 0, 0.0957], ["Pd", "2a", 0, 0, 0.2695], ["Ag", "2b", 0.5, 0, 0.8213], ["Al", "4c", 0.1817, 0, 0.7252], ["Al", "4c", 0.3044, 0, 0.3692]], "relaxed_in": "r²SCAN", "starting_structure": "a calculated one from the Open Quantum Materials Database"}, "ground_state": {"method": "r²SCAN", "program": "dft", "energy_above_hull_meV_per_atom": 18, "magnetic_order": "none"}, "notes_on_the_results": {"notes": ["The free electrons' plasma energy is 4.40 eV (4.6 along a, 4.8 along b and 3.7 along c). The plasmon is given for light polarised along b, where the crystal conducts best. That polarisation's ε₁ first rises through zero at 2.15 eV, but with an ε₂ of 11 that is too damped to count as a plasmon. The lowest zero that is sharp, or has little loss, is the plasmon at 12.24 eV.", "Up to 8 eV, the mean ε₂ of the transitions between bands has a local peak of 13 at 2.5 eV. For light polarised along b, the ε₂ of the transitions between bands is already over 1 at 0.3 eV, the lowest energy that is looked at, so no onset is given. A clear window, in which it stays under 1 just above the plasmon, is looked for only where the plasmon lies under 5 eV.", "At 633 nm, depending on the polarisation, it reflects 45% along a, 47% along b and 52% along c, a contrast of 7 points.", "The absorption of a small sphere of it in water has no strong, clear peak between 0.5 and 5 eV, but rises to 122 μm² per μm³ by 5 eV. The sphere's plasmon needs ε₁ near −3.5 and a small ε₂.", "From 2.05 eV to 2.56 eV, ε₁ is negative for one polarisation and positive for another, and that is the widest of several such stretches. But to count as hyperbolic it has to be larger in size than ε₂ in both, and no such range is 0.05 eV wide. Within that stretch it comes nearest at 2.19 eV, where ε is 2.6 + 10i along a, 0.41 + 11i along b and −2.4 + 9.6i along c."]}, "run_times": {"this_property": ["r²SCAN single point with independent-particle optics (8 atoms, 320 k-points, 80-point k-mesh for the optics, 104 bands, k·p interpolation between the k-points): 81 s on 4 vCPUs (AMD EPYC)."]}}